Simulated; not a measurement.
{"material": "amorphous Al₀.₈Y₀.₂O₁.₅ on GaN", "family": "amorphous insulators on GaN and silicon carbide", "design": {"channel": "GaN", "host": "Al", "guest": "Y", "share": 0.2, "nitrogen": 0}, "what": "one periodic stack of amorphous Al₀.₈Y₀.₂O₁.₅ and GaN(0001), with two interfaces", "formula": "Al40Ga120Y10H18N120O84", "method": "Quenched from the melt with the learned potential PET-MAD, and partly relaxed in r²SCAN with the channel's inner planes held. The barriers use this stack's line-up, HSE06 edges for the channel, and dielectric-dependent PBE0 edges for the vibrating glass. The channel is two mirrored halves, whose backs are capped with hydrogen and face each other across a gap.", "check_against_measurements": {"summary": "Barriers for holes were compared with 18 photoemission values from three groups, mostly of simple oxides on GaN. A change of insulator within one group's values was 0.63 eV off, against 1.03 eV for predicting no change, but among the metal oxides alone it was hardly better than predicting no change. Barriers for electrons failed the same check (1.6 eV off, no better than no change), and oxynitrides, the interface's own dipole and the other properties are unchecked.", "properties": {"barrier for holes": {"bar": "missed, with an error in a change of 0.63 eV, where 0.5 was allowed and predicting no change gives 1.03", "least_change_taken_as_resolved": "0.65 eV"}}, "failed": {"barrier for electrons": "an error in a change of 1.63 eV, against a bar of 0.50 and 1.60 for predicting no change"}}, "known_limit": "Against 12 measured cases on GaN and SiC, ten of this method's conduction edges were within about 0.8 eV, as often high as low. MgO's was about 3 eV too low, and that of an oxide of Al and Ti 1.5 eV too high. So a change in the barrier for electrons between insulators was no better than predicting none.", "caveats": ["By our own rule, a cell is partly crystallised if its cations' strongest Bragg peak is over half a perfect crystal's. Glassy ones have 0.15 to 0.4 of it, and some lie between.", "The hybrid's gaps of these glasses can miss those of real films by about 2 eV either way. Silica's is 9.9 eV against a measured 8.9 (Afanas'ev and Stesmans, 2000), and MgO's barriers on GaN are 2.3 eV for holes and 0.1 for electrons, against a measured 1.2 and 2.8 (Supardan and colleagues, 2019)."], "against_photoemission": "This very pair wasn't compared. In the check's Al₂O₃ on GaN, the insulator's conduction edge over the channel's valence edge is 0.13 eV above the median of 3 series of measurements (whose values span 0.8 eV), and the barrier for holes is within 0.1 eV of the median of 2 series of measurements (whose values span 0.8 eV). This design may miss by another amount.", "quench_ps": 13.8, "partly_crystallised": false, "strongest_bragg_peak_of_the_cations": 0.189, "barriers_ev": {"electrons": 2.274, "holes": 1.466}, "r2scan_gap_at_one_k_point_ev": 2.363, "largest_force_left_ev_angstrom": 0.094, "structure_from_learned_potential": {"lattice_angstrom": [[9.567, 5.524, 0.0], [-9.567, 5.524, 0.0], [0.0, 0.0, 46.11]], "sites_fractional": [["Ga", 0.9998, 0.4998, 0.609], ["Ga", 0.1611, 0.8304, 0.6112], ["Ga", 0.9997, 0.9999, 0.6082], ["Ga", 0.1563, 0.3274, 0.6078], ["Ga", 0.331, 0.6669, 0.6112], ["Ga", 0.3311, 0.1718, 0.607], ["Ga", 0.4984, 0.5037, 0.605], ["Ga", 0.6647, 0.83, 0.6094], ["Ga", 0.4992, 0.9957, 0.6082], ["Ga", 0.6624, 0.326, 0.6068], ["Ga", 0.8397, 0.6742, 0.6097], ["Ga", 0.8308, 0.1657, 0.606], ["N", 0.1679, 0.6685, 0.5957], ["N", 0.3311, 0.9996, 0.5972], ["N", 0.1629, 0.166, 0.5931], ["N", 0.3266, 0.499, 0.5957], ["N", 0.497, 0.8277, 0.5948], ["N", 0.5006, 0.3362, 0.5934], ["N", 0.6699, 0.6681, 0.5942], ["N", 0.8305, 0.9964, 0.5954], ["N", 0.6621, 0.1613, 0.5927], ["N", 0.8308, 0.5002, 0.5965], ["N", 0.0026, 0.8355, 0.5939], ["N", 0.9958, 0.3335, 0.593], ["Ga", 0.1674, 0.6673, 0.553], ["Ga", 0.3325, 0.9992, 0.5531], ["Ga", 0.1658, 0.1666, 0.5516], ["Ga", 0.3314, 0.5003, 0.5525], ["Ga", 0.4995, 0.8319, 0.5525], ["Ga", 0.5003, 0.3335, 0.5514], ["Ga", 0.6684, 0.6677, 0.5521], ["Ga", 0.833, 0.999, 0.5524], ["Ga", 0.6659, 0.1657, 0.5512], ["Ga", 0.8335, 0.5007, 0.5529], ["Ga", 0.0008, 0.8336, 0.5522], ["Ga", 0.9998, 0.3338, 0.5515], ["N", 0.0, 0.5, 0.5383], ["N", 0.1667, 0.8333, 0.5383], ["N", 0.0, 0.0, 0.5383], ["N", 0.1667, 0.3333, 0.5383], ["N", 0.3333, 0.6667, 0.5383], ["N", 0.3333, 0.1667, 0.5383], ["N", 0.5, 0.5, 0.5383], ["N", 0.6667, 0.8333, 0.5383], ["N", 0.5, 0.0, 0.5383], ["N", 0.6667, 0.3333, 0.5383], ["N", 0.8333, 0.6667, 0.5383], ["N", 0.8333, 0.1667, 0.5383], ["Ga", 0.0, 0.5, 0.4958], ["Ga", 0.1667, 0.8333, 0.4958], ["Ga", 0.0, 0.0, 0.4958], ["Ga", 0.1667, 0.3333, 0.4958], ["Ga", 0.3333, 0.6667, 0.4958], ["Ga", 0.3333, 0.1667, 0.4958], ["Ga", 0.5, 0.5, 0.4958], ["Ga", 0.6667, 0.8333, 0.4958], ["Ga", 0.5, 0.0, 0.4958], ["Ga", 0.6667, 0.3333, 0.4958], ["Ga", 0.8333, 0.6667, 0.4958], ["Ga", 0.8333, 0.1667, 0.4958], ["N", 0.1667, 0.6667, 0.482], ["N", 0.3333, 1.0, 0.482], ["N", 0.1667, 0.1667, 0.482], ["N", 0.3333, 0.5, 0.482], ["N", 0.5, 0.8333, 0.482], ["N", 0.5, 0.3333, 0.482], ["N", 0.6667, 0.6667, 0.482], ["N", 0.8333, 1.0, 0.482], ["N", 0.6667, 0.1667, 0.482], ["N", 0.8333, 0.5, 0.482], ["N", 0.0, 0.8333, 0.482], ["N", 1.0, 0.3333, 0.482], ["Ga", 0.1667, 0.6667, 0.4395], ["Ga", 0.3333, 1.0, 0.4395], ["Ga", 0.1667, 0.1667, 0.4395], ["Ga", 0.3333, 0.5, 0.4395], ["Ga", 0.5, 0.8333, 0.4395], ["Ga", 0.5, 0.3333, 0.4395], ["Ga", 0.6667, 0.6667, 0.4395], ["Ga", 0.8333, 1.0, 0.4395], ["Ga", 0.6667, 0.1667, 0.4395], ["Ga", 0.8333, 0.5, 0.4395], ["Ga", 0.0, 0.8333, 0.4395], ["Ga", 1.0, 0.3333, 0.4395], ["N", 0.0, 0.5, 0.4256], ["N", 0.1667, 0.8333, 0.4256], ["N", 0.0, 0.0, 0.4256], ["N", 0.1667, 0.3333, 0.4256], ["N", 0.3333, 0.6667, 0.4256], ["N", 0.3333, 0.1667, 0.4256], ["N", 0.5, 0.5, 0.4256], ["N", 0.6667, 0.8333, 0.4256], ["N", 0.5, 0.0, 0.4256], ["N", 0.6667, 0.3333, 0.4256], ["N", 0.8333, 0.6667, 0.4256], ["N", 0.8333, 0.1667, 0.4256], ["Ga", 0.0, 0.5, 0.3832], ["Ga", 0.1667, 0.8333, 0.3832], ["Ga", 0.0, 0.0, 0.3832], ["Ga", 0.1667, 0.3333, 0.3832], ["Ga", 0.3333, 0.6667, 0.3832], ["Ga", 0.3333, 0.1667, 0.3832], ["Ga", 0.5, 0.5, 0.3832], ["Ga", 0.6667, 0.8333, 0.3832], ["Ga", 0.5, 0.0, 0.3832], ["Ga", 0.6667, 0.3333, 0.3832], ["Ga", 0.8333, 0.6667, 0.3832], ["Ga", 0.8333, 0.1667, 0.3832], ["N", 0.1667, 0.6667, 0.3693], ["N", 0.3333, 1.0, 0.3693], ["N", 0.1667, 0.1667, 0.3693], ["N", 0.3333, 0.5, 0.3693], ["N", 0.5, 0.8333, 0.3693], ["N", 0.5, 0.3333, 0.3693], ["N", 0.6667, 0.6667, 0.3693], ["N", 0.8333, 1.0, 0.3693], ["N", 0.6667, 0.1667, 0.3693], ["N", 0.8333, 0.5, 0.3693], ["N", 0.0, 0.8333, 0.3693], ["N", 1.0, 0.3333, 0.3693], ["H", 0.3333, 1.0, 0.3472], ["H", 0.1667, 0.1667, 0.3472], ["H", 0.3333, 0.5, 0.3472], ["H", 0.5, 0.8333, 0.3472], ["H", 0.6667, 0.6667, 0.3472], ["H", 0.6667, 0.1667, 0.3472], ["H", 0.8333, 0.5, 0.3472], ["H", 0.0, 0.8333, 0.3472], ["H", 1.0, 0.3333, 0.3472], ["Ga", 0.0006, 0.4997, 0.9974], ["Ga", 0.1683, 0.8332, 0.9999], ["Ga", 0.0068, 0.0053, 0.0008], ["Ga", 0.178, 0.3429, 0.0019], ["Ga", 0.3376, 0.6717, 0.0033], ["Ga", 0.3409, 0.1698, 0.9998], ["Ga", 0.5109, 0.5083, 1.0], ["Ga", 0.6761, 0.8358, 0.0009], ["Ga", 0.5036, 0.0014, 0.0016], ["Ga", 0.6734, 0.3335, 0.9969], ["Ga", 0.8357, 0.6644, 0.0009], ["Ga", 0.8371, 0.1693, 0.0002], ["N", 0.1661, 0.6652, 0.014], ["N", 0.3344, 0.0004, 0.0143], ["N", 0.1751, 0.1718, 0.0137], ["N", 0.3447, 0.5086, 0.0155], ["N", 0.5087, 0.8375, 0.0141], ["N", 0.5079, 0.3385, 0.0123], ["N", 0.6736, 0.6706, 0.0151], ["N", 0.8396, 0.0044, 0.0145], ["N", 0.6701, 0.1681, 0.0139], ["N", 0.8352, 0.4969, 0.0136], ["N", 0.0034, 0.8357, 0.0132], ["N", 0.0057, 0.3367, 0.013], ["Ga", 0.1653, 0.6657, 0.0563], ["Ga", 0.333, 1.0, 0.0565], ["Ga", 0.1681, 0.1672, 0.0564], ["Ga", 0.3354, 0.5011, 0.0572], ["Ga", 0.5019, 0.8343, 0.0568], ["Ga", 0.5019, 0.3344, 0.0555], ["Ga", 0.6674, 0.667, 0.0568], ["Ga", 0.8341, 0.0008, 0.0566], ["Ga", 0.6674, 0.1677, 0.0562], ["Ga", 0.8332, 0.4986, 0.0558], ["Ga", 0.0004, 0.8335, 0.0561], ["Ga", 0.0005, 0.3343, 0.0559], ["N", 0.0, 0.5, 0.0702], ["N", 0.1667, 0.8333, 0.0702], ["N", 0.0, 0.0, 0.0702], ["N", 0.1667, 0.3333, 0.0702], ["N", 0.3333, 0.6667, 0.0702], ["N", 0.3333, 0.1667, 0.0702], ["N", 0.5, 0.5, 0.0702], ["N", 0.6667, 0.8333, 0.0702], ["N", 0.5, 0.0, 0.0702], ["N", 0.6667, 0.3333, 0.0702], ["N", 0.8333, 0.6667, 0.0702], ["N", 0.8333, 0.1667, 0.0702], ["Ga", 0.0, 0.5, 0.1127], ["Ga", 0.1667, 0.8333, 0.1127], ["Ga", 0.0, 0.0, 0.1127], ["Ga", 0.1667, 0.3333, 0.1127], ["Ga", 0.3333, 0.6667, 0.1127], ["Ga", 0.3333, 0.1667, 0.1127], ["Ga", 0.5, 0.5, 0.1127], ["Ga", 0.6667, 0.8333, 0.1127], ["Ga", 0.5, 0.0, 0.1127], ["Ga", 0.6667, 0.3333, 0.1127], ["Ga", 0.8333, 0.6667, 0.1127], ["Ga", 0.8333, 0.1667, 0.1127], ["N", 0.1667, 0.6667, 0.1265], ["N", 0.3333, 1.0, 0.1265], ["N", 0.1667, 0.1667, 0.1265], ["N", 0.3333, 0.5, 0.1265], ["N", 0.5, 0.8333, 0.1265], ["N", 0.5, 0.3333, 0.1265], ["N", 0.6667, 0.6667, 0.1265], ["N", 0.8333, 1.0, 0.1265], ["N", 0.6667, 0.1667, 0.1265], ["N", 0.8333, 0.5, 0.1265], ["N", 0.0, 0.8333, 0.1265], ["N", 1.0, 0.3333, 0.1265], ["Ga", 0.1667, 0.6667, 0.169], ["Ga", 0.3333, 1.0, 0.169], ["Ga", 0.1667, 0.1667, 0.169], ["Ga", 0.3333, 0.5, 0.169], ["Ga", 0.5, 0.8333, 0.169], ["Ga", 0.5, 0.3333, 0.169], ["Ga", 0.6667, 0.6667, 0.169], ["Ga", 0.8333, 1.0, 0.169], ["Ga", 0.6667, 0.1667, 0.169], ["Ga", 0.8333, 0.5, 0.169], ["Ga", 0.0, 0.8333, 0.169], ["Ga", 1.0, 0.3333, 0.169], ["N", 0.0, 0.5, 0.1829], ["N", 0.1667, 0.8333, 0.1829], ["N", 0.0, 0.0, 0.1829], ["N", 0.1667, 0.3333, 0.1829], ["N", 0.3333, 0.6667, 0.1829], ["N", 0.3333, 0.1667, 0.1829], ["N", 0.5, 0.5, 0.1829], ["N", 0.6667, 0.8333, 0.1829], ["N", 0.5, 0.0, 0.1829], ["N", 0.6667, 0.3333, 0.1829], ["N", 0.8333, 0.6667, 0.1829], ["N", 0.8333, 0.1667, 0.1829], ["Ga", 0.0, 0.5, 0.2253], ["Ga", 0.1667, 0.8333, 0.2253], ["Ga", 0.0, 0.0, 0.2253], ["Ga", 0.1667, 0.3333, 0.2253], ["Ga", 0.3333, 0.6667, 0.2253], ["Ga", 0.3333, 0.1667, 0.2253], ["Ga", 0.5, 0.5, 0.2253], ["Ga", 0.6667, 0.8333, 0.2253], ["Ga", 0.5, 0.0, 0.2253], ["Ga", 0.6667, 0.3333, 0.2253], ["Ga", 0.8333, 0.6667, 0.2253], ["Ga", 0.8333, 0.1667, 0.2253], ["N", 0.1667, 0.6667, 0.2392], ["N", 0.3333, 1.0, 0.2392], ["N", 0.1667, 0.1667, 0.2392], ["N", 0.3333, 0.5, 0.2392], ["N", 0.5, 0.8333, 0.2392], ["N", 0.5, 0.3333, 0.2392], ["N", 0.6667, 0.6667, 0.2392], ["N", 0.8333, 1.0, 0.2392], ["N", 0.6667, 0.1667, 0.2392], ["N", 0.8333, 0.5, 0.2392], ["N", 0.0, 0.8333, 0.2392], ["N", 1.0, 0.3333, 0.2392], ["H", 0.3333, 1.0, 0.2613], ["H", 0.1667, 0.1667, 0.2613], ["H", 0.3333, 0.5, 0.2613], ["H", 0.5, 0.8333, 0.2613], ["H", 0.6667, 0.6667, 0.2613], ["H", 0.6667, 0.1667, 0.2613], ["H", 0.8333, 0.5, 0.2613], ["H", 0.0, 0.8333, 0.2613], ["H", 1.0, 0.3333, 0.2613], ["O", 0.7724, 0.8328, 0.8614], ["O", 0.9734, 0.4887, 0.9577], ["O", 0.977, 0.4789, 0.8336], ["O", 0.8549, 0.7497, 0.9134], ["O", 0.8373, 0.1057, 0.8395], ["O", 0.4218, 0.1449, 0.7331], ["O", 0.1766, 0.3977, 0.8598], ["Al", 0.1784, 0.1454, 0.6666], ["Al", 0.8483, 0.729, 0.8757], ["O", 0.9176, 0.502, 0.7786], ["Al", 0.6511, 0.4245, 0.8771], ["O", 0.0745, 0.5432, 0.9005], ["Al", 0.3656, 0.5439, 0.9495], ["O", 0.0002, 0.7153, 0.868], ["O", 0.5413, 0.8294, 0.7054], ["O", 0.1907, 0.2433, 0.6973], ["Al", 0.678, 0.6521, 0.6619], ["O", 0.9116, 0.1759, 0.6984], ["O", 0.7024, 0.5855, 0.8612], ["Al", 0.1647, 0.4506, 0.8954], ["Al", 0.6979, 0.8688, 0.8922], ["Al", 0.8349, 0.6203, 0.7883], ["Al", 0.5146, 0.8279, 0.6669], ["Al", 0.5163, 0.3405, 0.7254], ["O", 0.5349, 0.9779, 0.6476], ["Y", 0.3005, 0.4913, 0.7599], ["O", 0.701, 0.4589, 0.7226], ["Y", 0.4966, 0.9652, 0.7374], ["O", 0.4325, 0.0087, 0.8554], ["O", 0.7175, 0.2442, 0.8095], ["O", 0.584, 0.2439, 0.6439], ["O", 0.1916, 0.0087, 0.6837], ["O", 0.1161, 0.7944, 0.6502], ["O", 0.3452, 0.6825, 0.654], ["Al", 0.488, 0.5414, 0.8938], ["Al", 0.2511, 0.1376, 0.8164], ["Al", 0.3312, 0.8256, 0.9467], ["Al", 0.3269, 0.4338, 0.8387], ["Al", 0.8861, 0.2846, 0.8329], ["O", 0.5766, 0.3029, 0.849], ["O", 0.3314, 0.5093, 0.9121], ["O", 0.8178, 0.6445, 0.9617], ["Y", 0.3654, 0.1559, 0.8738], ["O", 0.1757, 0.1781, 0.7877], ["O", 0.7053, 0.6744, 0.8061], ["Al", 0.7803, 0.1994, 0.7129], ["Al", 0.6279, 0.699, 0.8376], ["O", 0.1682, 0.1219, 0.8943], ["Al", 0.0705, 0.5976, 0.8036], ["O", 0.7253, 0.8472, 0.961], ["O", 0.3471, 0.6844, 0.9621], ["O", 0.9396, 0.6232, 0.6989], ["O", 0.6741, 0.6679, 0.7007], ["Al", 0.7103, 0.6947, 0.9417], ["Al", 0.6554, 0.1503, 0.662], ["Al", 0.9709, 0.3252, 0.6652], ["O", 0.8129, 0.3263, 0.6856], ["O", 0.8326, 0.1517, 0.96], ["O", 0.9944, 0.7162, 0.8081], ["O", 0.9577, 0.2757, 0.7962], ["Y", 0.9951, 0.1527, 0.8749], ["O", 0.3564, 0.1691, 0.9591], ["O", 0.2275, 0.6115, 0.7855], ["O", 0.4138, 0.3571, 0.7532], ["Al", 0.3649, 0.7603, 0.805], ["O", 0.6139, 0.0944, 0.6986], ["Al", 0.0196, 0.178, 0.7757], ["O", 0.6992, 0.4924, 0.6617], ["O", 0.5967, 0.9346, 0.88], ["O", 0.168, 0.0083, 0.7468], ["Al", 0.7913, 0.4673, 0.6891], ["O", 0.1708, 0.8081, 0.9598], ["Al", 0.5168, 0.3528, 0.6578], ["O", 0.53, 0.5636, 0.9601], ["O", 0.8712, 0.7273, 0.7555], ["Al", 0.111, 0.8103, 0.8371], ["Al", 0.3131, 0.1738, 0.7626], ["Al", 0.546, 0.6846, 0.7206], ["O", 0.7527, 0.2078, 0.7492], ["O", 0.8914, 0.3071, 0.8731], ["O", 0.8078, 0.4649, 0.8962], ["O", 0.6603, 0.2864, 0.9576], ["O", 0.0991, 0.3117, 0.7493], ["O", 0.5055, 0.5126, 0.6457], ["Al", 0.8374, 0.3178, 0.7781], ["Al", 0.0735, 0.2816, 0.713], ["O", 0.4649, 0.9134, 0.7843], ["Y", 0.9917, 0.6672, 0.9303], ["O", 0.0318, 0.0141, 0.6477], ["O", 0.4572, 0.3562, 0.6921], ["O", 0.4071, 0.1747, 0.7965], ["O", 0.0121, 0.4904, 0.648], ["Al", 0.4984, 0.1506, 0.9455], ["O", 0.1195, 0.3053, 0.6473], ["O", 0.3684, 0.5615, 0.7149], ["O", 0.522, 0.7786, 0.8239], ["O", 0.4697, 0.9868, 0.9614], ["O", 0.0573, 0.2903, 0.9145], ["O", 0.5016, 0.39, 0.8981], ["O", 0.4676, 0.5718, 0.8576], ["O", 0.307, 0.2678, 0.8421], ["O", 0.6056, 0.703, 0.9109], ["Al", 0.9535, 0.5018, 0.8713], ["O", 0.1735, 0.9894, 0.8377], ["O", 0.2215, 0.7451, 0.827], ["O", 0.4928, 0.1173, 0.9086], ["O", 0.6535, 0.4467, 0.7886], ["O", 0.2369, 0.3833, 0.9638], ["O", 0.8394, 0.0101, 0.9097], ["O", 0.3288, 0.826, 0.9101], ["Al", 0.4585, 0.9581, 0.8898], ["Y", 0.1462, 0.6597, 0.682], ["Al", 0.5832, 0.2941, 0.8111], ["Al", 0.5614, 0.5449, 0.7852], ["Al", 0.9782, 0.9153, 0.7439], ["Y", 0.3149, 0.4512, 0.6752], ["O", 0.3974, 0.4861, 0.8032], ["O", 0.9443, 0.8532, 0.7067], ["Al", 0.8254, 0.6697, 0.7191], ["Y", 0.6078, 0.0033, 0.8316], ["O", 0.1055, 0.4372, 0.6938], ["O", 0.6356, 0.7896, 0.6496], ["Y", 0.1905, 0.1992, 0.9366], ["O", 0.292, 0.8572, 0.715], ["O", 0.9205, 0.0198, 0.7589], ["O", 0.5456, 0.6446, 0.7571], ["O", 0.8512, 0.7452, 0.6476], ["Al", 0.0141, 0.8652, 0.6689], ["Al", 0.8526, 0.0129, 0.9474], ["O", 0.3336, 0.2355, 0.6447], ["Al", 0.2614, 0.998, 0.716], ["O", 0.8183, 0.1885, 0.645], ["O", 0.013, 0.0365, 0.9607], ["Y", 0.8658, 0.3178, 0.9262]]}, "structure_after_r2scan": {"lattice_angstrom": [[9.567, 5.524, 0.0], [-9.567, 5.524, 0.0], [0.0, 0.0, 46.11]], "sites_fractional": [["Ga", 0.9971, 0.4987, 0.6091], ["Ga", 0.1579, 0.828, 0.6113], ["Ga", 0.9987, 0.999, 0.6086], ["Ga", 0.1533, 0.3267, 0.6075], ["Ga", 0.329, 0.6663, 0.6112], ["Ga", 0.3287, 0.1698, 0.6069], ["Ga", 0.4958, 0.5024, 0.6052], ["Ga", 0.6624, 0.8289, 0.6095], ["Ga", 0.4973, 0.9952, 0.6083], ["Ga", 0.6604, 0.325, 0.6071], ["Ga", 0.837, 0.673, 0.6097], ["Ga", 0.8287, 0.1651, 0.6061], ["N", 0.1656, 0.6671, 0.5957], ["N", 0.3287, 0.998, 0.5971], ["N", 0.1611, 0.1653, 0.5932], ["N", 0.3247, 0.4985, 0.5955], ["N", 0.4953, 0.8273, 0.5948], ["N", 0.4985, 0.3351, 0.5935], ["N", 0.6672, 0.667, 0.5943], ["N", 0.8294, 0.9959, 0.5956], ["N", 0.66, 0.1606, 0.5927], ["N", 0.8284, 0.4995, 0.5964], ["N", 0.0003, 0.8343, 0.594], ["N", 0.9927, 0.3327, 0.5927], ["Ga", 0.1672, 0.6672, 0.5531], ["Ga", 0.3321, 0.9988, 0.5533], ["Ga", 0.1655, 0.1664, 0.5517], ["Ga", 0.3312, 0.5003, 0.5525], ["Ga", 0.4992, 0.8319, 0.5526], ["Ga", 0.5001, 0.3335, 0.5516], ["Ga", 0.6681, 0.6676, 0.5522], ["Ga", 0.8329, 0.9989, 0.5527], ["Ga", 0.6657, 0.1657, 0.5513], ["Ga", 0.8331, 0.5006, 0.553], ["Ga", 0.0006, 0.8336, 0.5524], ["Ga", 0.9994, 0.3338, 0.5515], ["N", 0.0, 0.5, 0.5383], ["N", 0.1667, 0.8333, 0.5383], ["N", 0.0, 0.0, 0.5383], ["N", 0.1667, 0.3333, 0.5383], ["N", 0.3333, 0.6667, 0.5383], ["N", 0.3333, 0.1667, 0.5383], ["N", 0.5, 0.5, 0.5383], ["N", 0.6667, 0.8333, 0.5383], ["N", 0.5, 0.0, 0.5383], ["N", 0.6667, 0.3333, 0.5383], ["N", 0.8333, 0.6667, 0.5383], ["N", 0.8333, 0.1667, 0.5383], ["Ga", 0.0, 0.5, 0.4958], ["Ga", 0.1667, 0.8333, 0.4958], ["Ga", 0.0, 0.0, 0.4958], ["Ga", 0.1667, 0.3333, 0.4958], ["Ga", 0.3333, 0.6667, 0.4958], ["Ga", 0.3333, 0.1667, 0.4958], ["Ga", 0.5, 0.5, 0.4958], ["Ga", 0.6667, 0.8333, 0.4958], ["Ga", 0.5, 0.0, 0.4958], ["Ga", 0.6667, 0.3333, 0.4958], ["Ga", 0.8333, 0.6667, 0.4958], ["Ga", 0.8333, 0.1667, 0.4958], ["N", 0.1667, 0.6667, 0.482], ["N", 0.3333, 1.0, 0.482], ["N", 0.1667, 0.1667, 0.482], ["N", 0.3333, 0.5, 0.482], ["N", 0.5, 0.8333, 0.482], ["N", 0.5, 0.3333, 0.482], ["N", 0.6667, 0.6667, 0.482], ["N", 0.8333, 1.0, 0.482], ["N", 0.6667, 0.1667, 0.482], ["N", 0.8333, 0.5, 0.482], ["N", 0.0, 0.8333, 0.482], ["N", 1.0, 0.3333, 0.482], ["Ga", 0.1667, 0.6667, 0.4395], ["Ga", 0.3333, 1.0, 0.4395], ["Ga", 0.1667, 0.1667, 0.4395], ["Ga", 0.3333, 0.5, 0.4395], ["Ga", 0.5, 0.8333, 0.4395], ["Ga", 0.5, 0.3333, 0.4395], ["Ga", 0.6667, 0.6667, 0.4395], ["Ga", 0.8333, 1.0, 0.4395], ["Ga", 0.6667, 0.1667, 0.4395], ["Ga", 0.8333, 0.5, 0.4395], ["Ga", 0.0, 0.8333, 0.4395], ["Ga", 1.0, 0.3333, 0.4395], ["N", 0.0, 0.5, 0.4256], ["N", 0.1667, 0.8333, 0.4256], ["N", 0.0, 0.0, 0.4256], ["N", 0.1667, 0.3333, 0.4256], ["N", 0.3333, 0.6667, 0.4256], ["N", 0.3333, 0.1667, 0.4256], ["N", 0.5, 0.5, 0.4256], ["N", 0.6667, 0.8333, 0.4256], ["N", 0.5, 0.0, 0.4256], ["N", 0.6667, 0.3333, 0.4256], ["N", 0.8333, 0.6667, 0.4256], ["N", 0.8333, 0.1667, 0.4256], ["Ga", 0.0, 0.5, 0.3832], ["Ga", 0.1667, 0.8333, 0.3832], ["Ga", 0.0, 0.0, 0.3832], ["Ga", 0.1667, 0.3333, 0.3832], ["Ga", 0.3333, 0.6667, 0.3832], ["Ga", 0.3333, 0.1667, 0.3832], ["Ga", 0.5, 0.5, 0.3832], ["Ga", 0.6667, 0.8333, 0.3832], ["Ga", 0.5, 0.0, 0.3832], ["Ga", 0.6667, 0.3333, 0.3832], ["Ga", 0.8333, 0.6667, 0.3832], ["Ga", 0.8333, 0.1667, 0.3832], ["N", 0.1667, 0.6667, 0.3693], ["N", 0.3333, 1.0, 0.3693], ["N", 0.1667, 0.1667, 0.3693], ["N", 0.3333, 0.5, 0.3693], ["N", 0.5, 0.8333, 0.3693], ["N", 0.5, 0.3333, 0.3693], ["N", 0.6667, 0.6667, 0.3693], ["N", 0.8333, 1.0, 0.3693], ["N", 0.6667, 0.1667, 0.3693], ["N", 0.8333, 0.5, 0.3693], ["N", 0.0, 0.8333, 0.3693], ["N", 1.0, 0.3333, 0.3693], ["H", 0.3333, 1.0, 0.3472], ["H", 0.1667, 0.1667, 0.3472], ["H", 0.3333, 0.5, 0.3472], ["H", 0.5, 0.8333, 0.3472], ["H", 0.6667, 0.6667, 0.3472], ["H", 0.6667, 0.1667, 0.3472], ["H", 0.8333, 0.5, 0.3472], ["H", 0.0, 0.8333, 0.3472], ["H", 1.0, 0.3333, 0.3472], ["Ga", 0.9986, 0.4984, 0.9971], ["Ga", 0.1664, 0.8321, 0.9997], ["Ga", 0.0051, 0.0049, 0.0006], ["Ga", 0.1762, 0.3417, 0.0018], ["Ga", 0.3358, 0.6705, 0.0031], ["Ga", 0.3392, 0.1686, 0.9997], ["Ga", 0.5088, 0.5071, 0.9999], ["Ga", 0.6747, 0.8345, 0.0007], ["Ga", 0.5018, 0.0002, 0.0013], ["Ga", 0.6713, 0.3323, 0.9967], ["Ga", 0.8338, 0.6631, 0.0007], ["Ga", 0.8348, 0.1676, 0.9999], ["N", 0.1647, 0.6643, 0.0139], ["N", 0.333, 0.9993, 0.0143], ["N", 0.1738, 0.171, 0.0138], ["N", 0.3431, 0.5078, 0.0155], ["N", 0.5073, 0.8363, 0.014], ["N", 0.5064, 0.3377, 0.0124], ["N", 0.672, 0.6696, 0.0151], ["N", 0.838, 0.0033, 0.0145], ["N", 0.6684, 0.1667, 0.0139], ["N", 0.8338, 0.4959, 0.0136], ["N", 0.0019, 0.8352, 0.0131], ["N", 0.0038, 0.3352, 0.0129], ["Ga", 0.165, 0.6656, 0.0562], ["Ga", 0.3328, 0.9998, 0.0563], ["Ga", 0.1679, 0.1671, 0.0562], ["Ga", 0.3352, 0.5011, 0.0571], ["Ga", 0.5018, 0.8343, 0.0566], ["Ga", 0.5017, 0.3343, 0.0554], ["Ga", 0.6672, 0.6669, 0.0567], ["Ga", 0.8339, 0.0008, 0.0565], ["Ga", 0.6671, 0.1674, 0.056], ["Ga", 0.833, 0.4985, 0.0557], ["Ga", 0.0002, 0.8335, 0.0559], ["Ga", 0.0001, 0.3341, 0.0557], ["N", 0.0, 0.5, 0.0702], ["N", 0.1667, 0.8333, 0.0702], ["N", 0.0, 0.0, 0.0702], ["N", 0.1667, 0.3333, 0.0702], ["N", 0.3333, 0.6667, 0.0702], ["N", 0.3333, 0.1667, 0.0702], ["N", 0.5, 0.5, 0.0702], ["N", 0.6667, 0.8333, 0.0702], ["N", 0.5, 0.0, 0.0702], ["N", 0.6667, 0.3333, 0.0702], ["N", 0.8333, 0.6667, 0.0702], ["N", 0.8333, 0.1667, 0.0702], ["Ga", 0.0, 0.5, 0.1127], ["Ga", 0.1667, 0.8333, 0.1127], ["Ga", 0.0, 0.0, 0.1127], ["Ga", 0.1667, 0.3333, 0.1127], ["Ga", 0.3333, 0.6667, 0.1127], ["Ga", 0.3333, 0.1667, 0.1127], ["Ga", 0.5, 0.5, 0.1127], ["Ga", 0.6667, 0.8333, 0.1127], ["Ga", 0.5, 0.0, 0.1127], ["Ga", 0.6667, 0.3333, 0.1127], ["Ga", 0.8333, 0.6667, 0.1127], ["Ga", 0.8333, 0.1667, 0.1127], ["N", 0.1667, 0.6667, 0.1265], ["N", 0.3333, 1.0, 0.1265], ["N", 0.1667, 0.1667, 0.1265], ["N", 0.3333, 0.5, 0.1265], ["N", 0.5, 0.8333, 0.1265], ["N", 0.5, 0.3333, 0.1265], ["N", 0.6667, 0.6667, 0.1265], ["N", 0.8333, 1.0, 0.1265], ["N", 0.6667, 0.1667, 0.1265], ["N", 0.8333, 0.5, 0.1265], ["N", 0.0, 0.8333, 0.1265], ["N", 1.0, 0.3333, 0.1265], ["Ga", 0.1667, 0.6667, 0.169], ["Ga", 0.3333, 1.0, 0.169], ["Ga", 0.1667, 0.1667, 0.169], ["Ga", 0.3333, 0.5, 0.169], ["Ga", 0.5, 0.8333, 0.169], ["Ga", 0.5, 0.3333, 0.169], ["Ga", 0.6667, 0.6667, 0.169], ["Ga", 0.8333, 1.0, 0.169], ["Ga", 0.6667, 0.1667, 0.169], ["Ga", 0.8333, 0.5, 0.169], ["Ga", 0.0, 0.8333, 0.169], ["Ga", 1.0, 0.3333, 0.169], ["N", 0.0, 0.5, 0.1829], ["N", 0.1667, 0.8333, 0.1829], ["N", 0.0, 0.0, 0.1829], ["N", 0.1667, 0.3333, 0.1829], ["N", 0.3333, 0.6667, 0.1829], ["N", 0.3333, 0.1667, 0.1829], ["N", 0.5, 0.5, 0.1829], ["N", 0.6667, 0.8333, 0.1829], ["N", 0.5, 0.0, 0.1829], ["N", 0.6667, 0.3333, 0.1829], ["N", 0.8333, 0.6667, 0.1829], ["N", 0.8333, 0.1667, 0.1829], ["Ga", 0.0, 0.5, 0.2253], ["Ga", 0.1667, 0.8333, 0.2253], ["Ga", 0.0, 0.0, 0.2253], ["Ga", 0.1667, 0.3333, 0.2253], ["Ga", 0.3333, 0.6667, 0.2253], ["Ga", 0.3333, 0.1667, 0.2253], ["Ga", 0.5, 0.5, 0.2253], ["Ga", 0.6667, 0.8333, 0.2253], ["Ga", 0.5, 0.0, 0.2253], ["Ga", 0.6667, 0.3333, 0.2253], ["Ga", 0.8333, 0.6667, 0.2253], ["Ga", 0.8333, 0.1667, 0.2253], ["N", 0.1667, 0.6667, 0.2392], ["N", 0.3333, 1.0, 0.2392], ["N", 0.1667, 0.1667, 0.2392], ["N", 0.3333, 0.5, 0.2392], ["N", 0.5, 0.8333, 0.2392], ["N", 0.5, 0.3333, 0.2392], ["N", 0.6667, 0.6667, 0.2392], ["N", 0.8333, 1.0, 0.2392], ["N", 0.6667, 0.1667, 0.2392], ["N", 0.8333, 0.5, 0.2392], ["N", 0.0, 0.8333, 0.2392], ["N", 1.0, 0.3333, 0.2392], ["H", 0.3333, 1.0, 0.2613], ["H", 0.1667, 0.1667, 0.2613], ["H", 0.3333, 0.5, 0.2613], ["H", 0.5, 0.8333, 0.2613], ["H", 0.6667, 0.6667, 0.2613], ["H", 0.6667, 0.1667, 0.2613], ["H", 0.8333, 0.5, 0.2613], ["H", 0.0, 0.8333, 0.2613], ["H", 1.0, 0.3333, 0.2613], ["O", 0.7635, 0.8244, 0.8611], ["O", 0.9693, 0.4854, 0.9576], ["O", 0.9684, 0.4726, 0.8337], ["O", 0.8486, 0.7447, 0.9133], ["O", 0.8345, 0.1009, 0.8395], ["O", 0.4143, 0.1378, 0.734], ["O", 0.1688, 0.3935, 0.8597], ["Al", 0.1811, 0.1364, 0.6678], ["Al", 0.8392, 0.7211, 0.8756], ["O", 0.9088, 0.4967, 0.7787], ["Al", 0.6426, 0.4165, 0.8775], ["O", 0.0682, 0.5378, 0.9003], ["Al", 0.3624, 0.542, 0.9492], ["O", 0.9913, 0.7068, 0.8683], ["O", 0.5351, 0.8234, 0.7053], ["O", 0.1815, 0.2375, 0.6964], ["Al", 0.6732, 0.6497, 0.6619], ["O", 0.9019, 0.1701, 0.699], ["O", 0.6931, 0.577, 0.8618], ["Al", 0.1595, 0.447, 0.8952], ["Al", 0.6927, 0.8639, 0.892], ["Al", 0.8259, 0.6134, 0.7884], ["Al", 0.5102, 0.8255, 0.667], ["Al", 0.5098, 0.3339, 0.7258], ["O", 0.5316, 0.9758, 0.6477], ["Y", 0.292, 0.4861, 0.7599], ["O", 0.6946, 0.4545, 0.7225], ["Y", 0.4912, 0.959, 0.7381], ["O", 0.4255, 0.0018, 0.8553], ["O", 0.7093, 0.2379, 0.81], ["O", 0.5802, 0.2413, 0.6439], ["O", 0.1883, 0.9994, 0.685], ["O", 0.1118, 0.7903, 0.6503], ["O", 0.3408, 0.6806, 0.6537], ["Al", 0.4826, 0.5365, 0.8936], ["Al", 0.2395, 0.13, 0.8168], ["Al", 0.3262, 0.8227, 0.9466], ["Al", 0.3183, 0.4274, 0.8386], ["Al", 0.8797, 0.2789, 0.8332], ["O", 0.5668, 0.2967, 0.8492], ["O", 0.3263, 0.5055, 0.912], ["O", 0.8137, 0.6417, 0.9617], ["Y", 0.3572, 0.1476, 0.8735], ["O", 0.1665, 0.1725, 0.788], ["O", 0.6943, 0.6644, 0.806], ["Al", 0.7723, 0.1958, 0.7135], ["Al", 0.6178, 0.6919, 0.8373], ["O", 0.1626, 0.1153, 0.8947], ["Al", 0.0615, 0.5921, 0.8037], ["O", 0.7229, 0.8446, 0.961], ["O", 0.3435, 0.6822, 0.962], ["O", 0.9334, 0.6209, 0.6986], ["O", 0.6673, 0.6634, 0.7006], ["Al", 0.7057, 0.691, 0.9416], ["Al", 0.6515, 0.1484, 0.6625], ["Al", 0.9656, 0.325, 0.665], ["O", 0.8046, 0.3215, 0.6857], ["O", 0.8274, 0.1473, 0.9598], ["O", 0.9842, 0.7096, 0.8085], ["O", 0.9497, 0.2715, 0.7961], ["Y", 0.992, 0.1485, 0.8747], ["O", 0.3524, 0.1666, 0.9592], ["O", 0.2187, 0.6064, 0.7853], ["O", 0.4062, 0.3508, 0.7533], ["Al", 0.3554, 0.7545, 0.8054], ["O", 0.6068, 0.0892, 0.6987], ["Al", 0.011, 0.173, 0.7759], ["O", 0.6947, 0.49, 0.6615], ["O", 0.5908, 0.9291, 0.8802], ["O", 0.1594, 0.0018, 0.7475], ["Al", 0.7857, 0.4642, 0.6892], ["O", 0.1661, 0.8044, 0.9598], ["Al", 0.5127, 0.3497, 0.6581], ["O", 0.5261, 0.5613, 0.9602], ["O", 0.8629, 0.7219, 0.7557], ["Al", 0.1017, 0.8029, 0.8374], ["Al", 0.3054, 0.1684, 0.7632], ["Al", 0.5376, 0.6773, 0.7204], ["O", 0.7424, 0.2023, 0.7497], ["O", 0.8834, 0.3011, 0.8734], ["O", 0.8004, 0.4586, 0.8965], ["O", 0.6551, 0.2828, 0.9577], ["O", 0.0917, 0.3045, 0.749], ["O", 0.4998, 0.5088, 0.6458], ["Al", 0.8279, 0.3126, 0.7786], ["Al", 0.0651, 0.2744, 0.7127], ["O", 0.4575, 0.9083, 0.7847], ["Y", 0.9866, 0.6634, 0.9298], ["O", 0.0347, 0.0114, 0.6479], ["O", 0.4502, 0.3464, 0.6923], ["O", 0.3969, 0.1685, 0.7971], ["O", 0.0039, 0.4897, 0.6482], ["Al", 0.4934, 0.1477, 0.9453], ["O", 0.1136, 0.311, 0.6464], ["O", 0.36, 0.5551, 0.7144], ["O", 0.5126, 0.7718, 0.824], ["O", 0.4647, 0.9837, 0.9613], ["O", 0.0535, 0.2866, 0.9144], ["O", 0.4933, 0.3838, 0.8985], ["O", 0.4592, 0.5649, 0.8575], ["O", 0.2945, 0.26, 0.8425], ["O", 0.5996, 0.6983, 0.9109], ["Al", 0.9457, 0.496, 0.8712], ["O", 0.1636, 0.9819, 0.8381], ["O", 0.2117, 0.7377, 0.8271], ["O", 0.4876, 0.1126, 0.9085], ["O", 0.6436, 0.4374, 0.7886], ["O", 0.2341, 0.382, 0.9639], ["O", 0.8351, 0.0047, 0.9094], ["O", 0.3221, 0.8216, 0.9099], ["Al", 0.4527, 0.9527, 0.8896], ["Y", 0.1426, 0.6567, 0.6828], ["Al", 0.5738, 0.2862, 0.8114], ["Al", 0.551, 0.5349, 0.7849], ["Al", 0.9694, 0.9096, 0.7445], ["Y", 0.3063, 0.4457, 0.6747], ["O", 0.3878, 0.4784, 0.8031], ["O", 0.9371, 0.8494, 0.7071], ["Al", 0.8183, 0.6656, 0.7193], ["Y", 0.6022, 0.997, 0.8313], ["O", 0.097, 0.4317, 0.6939], ["O", 0.6298, 0.7856, 0.6494], ["Y", 0.1889, 0.1989, 0.9361], ["O", 0.2848, 0.8485, 0.7163], ["O", 0.9115, 0.0131, 0.7597], ["O", 0.537, 0.6369, 0.7568], ["O", 0.8468, 0.7435, 0.6476], ["Al", 0.0088, 0.8588, 0.6695], ["Al", 0.8494, 0.0101, 0.947], ["O", 0.3297, 0.2302, 0.6448], ["Al", 0.2547, 0.9893, 0.7177], ["O", 0.8137, 0.1874, 0.6449], ["O", 0.0107, 0.0376, 0.9607], ["Y", 0.8616, 0.3137, 0.9259]]}, "definitions": "The barrier for holes is the channel's valence edge less the insulator's, and that for electrons is the insulator's conduction edge less the channel's. By our own rule, the glass's valence edge passes over one filled level for every 20 anions, which in oxides usually puts it 0.2 to 0.7 eV under the highest, and with nitrogen can put it further. Its conduction edge passes over up to as many empty levels that are spread over fewer than ten atoms.", "run_times": ["r²SCAN and HSE06 on the channel's crystal (4 atoms): 11 s on 16 vCPUs (Intel Xeon).", "melt, quench and vibrations of the glass with PET-MAD, 6 runs (115 atoms): 1,023 to 2,769 s each on 4 vCPUs (AMD EPYC, Intel Xeon).", "r²SCAN relaxation of the glass in the DFT code, 6 runs (115 atoms): 111 to 410 s each on 16 vCPUs (AMD EPYC, Intel Xeon).", "levels of the glass in the DFT code, once with HSE06 and twice with dielectric-dependent PBE0, 6 runs (115 atoms): 162 to 197 s each on 16 vCPUs (AMD EPYC).", "melt and quench of the insulator on the channel with PET-MAD, 10 runs (302 atoms): 783 to 1,766 s each on 16 vCPUs (AMD EPYC, Intel Xeon).", "r²SCAN relaxation of the stack in the DFT code, 10 runs (392 atoms): 323 to 1,390 s each on 16 vCPUs (AMD EPYC, Intel Xeon)."]}